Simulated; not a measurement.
{"formula": "FeOSe", "space_group": "P2_1/c", "property": "effective masses", "method": {"name": "r²SCAN without spin–orbit coupling or phonons, as the bare bands' conductivity masses, averaged over each edge's carriers at 300 K", "program": "The DFT code and BoltzTraP2 26.3.1", "known_error": "Our tests don't cover masses that fail their checks, or that are from a gap under 0.1 eV."}, "notes": ["Carrier masses, by BoltzTraP2 on the DFT code's bands in r²SCAN without spin–orbit coupling, whose gap is 0.07 eV. They are averaged over the carriers in all of a band edge's valleys at 300 K, with one relaxation time. Below, k is in the reciprocal axes of the conventional cell. The figures in these notes are only a guide, and aren't given as values.", "The remaining notes are on the crystal's structure and ground state.", "r²SCAN can choose the wrong magnetic order, or give one to a crystal that really has none."], "caution": "Some of these results are doubtful; see the notes after them.", "structure": {"cell": {"a": 5.741, "b": 5.471, "c": 5.617, "beta": 104.6}, "sites": [["Fe", "4e", 0.206, 0.0194, 0.2331], ["O", "4e", 0.1501, 0.1094, 0.8492], ["Se", "4e", 0.3221, 0.5995, 0.1756]], "relaxed_in": "r²SCAN", "starting_structure": "a calculated one from the Alexandria database"}, "values": {"electron_mass_mₑ": null, "hole_mass_mₑ": null}, "ground_state": {"method": "r²SCAN", "program": "dft", "energy_above_hull_meV_per_atom": 460, "magnetic_order": "antiferromagnetic"}, "notes_on_the_results": {"notes": ["Electrons, whose edge lies at a point near k = (0.42, 0.09, −0.39): 0.51 mₑ at 2° from [10−1], 1.23 along b and 1.56 along [101], with a harmonic mean of 0.88. Their band comes within 0.02 eV of that edge at a point near k = (0.41, 0.1, −0.39). Their density-of-states mass, with all bands and valleys, is 1.45 mₑ. At the edge's own wavevector, the next band of its spin lies 0.68 eV higher. Among the states within 0.1 eV of the edge, that vertical distance falls to about 0.53 eV.", "Holes, whose edge lies at a point near k = (0.15, 0, 0.16): 1.86 mₑ along b, 2.11 at 11° from [10−1] and 3.73 at 10° from [101], with a harmonic mean of 2.34. Their density-of-states mass, with all bands and valleys, is 3.55 mₑ. At the edge's own wavevector, the next band of its spin lies 0.22 eV lower. Among the states within 0.1 eV of the edge, that vertical distance falls to about 0.10 eV.", "With a gap under 0.1 eV the masses are unsure, since a slight error in the levels could close it, or change a light mass greatly.", "The remaining notes are on the crystal's structure and ground state.", "Without a U, the gap in r²SCAN of a compound with moments on an open d shell can be several times too narrow."]}, "run_times": {"this_property": ["r²SCAN single point with band energies, 6 runs (12 atoms, 240 k-points, spin-polarised): from 19 s (bands at 2 k-points) to 42 s (bands at 295 k-points) on 16 vCPUs (AMD EPYC), summing to 3.0 min.", "BoltzTraP2, band interpolation and Boltzmann transport (12 atoms, 8 bands, 657 irreducible k-points): 13 s on 4 vCPUs (Intel Xeon).", "Together these used 48 vCPU-minutes."]}}